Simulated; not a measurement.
{"formula": "Sc2Co3Rh", "space_group": "P6_3/mmc", "property": "plasma frequency and Fermi velocity", "method": {"name": "r²SCAN", "program": "The DFT code and BoltzTraP2 26.3.1", "known_error": "In our tests on 28 metals, its plasma frequencies missed the measured ones by 13% in the median and were mostly too high, most of all in the magnets Fe and FeSn, at 1.7 and 2.6 times the measured."}, "notes": ["BoltzTraP2 interpolated the bands from 240 irreducible k-points. The sums over the Fermi surface are at 300 K, without spin–orbit coupling. The plasma frequency is Drude's, unscreened. All electrons are taken to have one mean free path λ, which isn't calculated. Correlations that make electrons heavier are left out.", "These are the figures of the magnetic order that is given, and can change much with that order.", "The remaining notes are on the crystal's structure and ground state.", "r²SCAN puts the magnetic metals Cr, Fe and Co too low in energy beside many of their compounds, so one that has been made can seem unstable, most of all where that element is among its competing phases.", "r²SCAN can give a metal moments that are too large, or that the real one lacks, and can choose the wrong order."], "structure": {"cell": {"a": 4.81, "c": 8.597}, "sites": [["Sc", "4f", "1/3", "2/3", 0.0723], ["Co", "6h", 0.8293, 0.6586, 0.25], ["Rh", "2a", 0, 0, 0]], "relaxed_in": "r²SCAN", "starting_structure": "a calculated one from the Alexandria database"}, "values": {"plasma_frequency_eV": 2.6, "rms_fermi_velocity_1e5_m_per_s": 2.76, "resistivity_times_mean_free_path_1e-16_ohm_m2": 21.4, "lowest_plasma_frequency_eV": 2.59, "highest_plasma_frequency_eV": 2.62, "resistivity_times_mean_free_path_along_best_axis_1e-16_ohm_m2": 20.6, "resistivity_times_mean_free_path_along_worst_axis_1e-16_ohm_m2": 21.8}, "ground_state": {"method": "r²SCAN", "program": "dft", "energy_above_hull_meV_per_atom": 61, "magnetic_order": "antiferromagnetic"}, "notes_on_the_results": {"notes": ["The plasma frequency is 2.59 eV in the ab plane and 2.62 along c, with a root mean square of 2.60. On their own k-mesh, these sums have 0.49 states per eV and atom at the Fermi level.", "The resistivity times λ is 21.8 × 10⁻¹⁶ Ω m² in the ab plane and 20.6 along c, with a harmonic mean of 21.4."]}, "run_times": {"this_property": ["r²SCAN single point with band energies, 5 runs (12 atoms, 600 k-points, spin-polarised): from 17 s (bands at 56 k-points) to 2.0 min (bands at 320 k-points) on 16 vCPUs, summing to 4.3 min.", "BoltzTraP2, band interpolation and Boltzmann transport, 3 runs (12 atoms, 18 bands): from 6 s (120 irreducible k-points) to 8 s (240 irreducible k-points) on 4 vCPUs (Intel Xeon), summing to 21 s.", "Together these used 70 vCPU-minutes."]}}